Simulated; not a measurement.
{"material": "amorphous Nb₁₆La₁₄Te₇₀ oxide", "family": "optical oxide films and glasses", "design": {"base": "Te", "second": "Nb", "second_percent": 16, "third": "La", "third_percent": 14, "fourth": null, "fourth_percent": 0}, "nominal_atomic_percent": {"La": 4.65, "Nb": 5.32, "O": 66.78, "Te": 23.26}, "method": "One cell of this glass, which learned potentials quenched from the melt and DFT then relaxed. One cell's values scatter about the glass's. Springs kept the hot anions from pairing. So fast a quench leaves more disorder than a real glass has, and the composition may really crystallise or unmix. VASP then calculated the cells in r²SCAN+rVV10 at one k-point, without spin. A cell counts as relaxed if no force is over 0.15 eV/Å. A learned potential proposes how the ions follow a strain or a field, and directions in which it slides are pinned. That can leave one cell's modulus a fifth too high. The moduli are Voigt's averages, an upper bound. Neighbours are counted within 1.32 times the cation's usual distance to its three nearest anions, and their means are over the cations. The mean bond length averages each kind of bond's median. The formation energy is from the elements' crystals and molecules, whose runs had their own cutoff and k-meshes, with no correction. The electrons' responses are plain r²SCAN's. The spectrum is of independent electrons on a finer mesh, with the empty bands raised by HSE06's shift. Tauc's line is fitted where α is 30,000 to 200,000 per cm, and no gap is given where it ends well below the cells' lowest transitions. The index is at 633 nm, from ε∞ in a finite field, with that spectrum's dispersion.", "check_against_measurements": {"summary": "Against measurements on dense films and bulk glasses of oxides and oxynitrides, this method's mean error, and its root-mean-square error in a change, were: density 1% low and 5% (45 cases); Young's modulus 18% low and 21% (29 cases); index 1% high and 3% (34 cases); dielectric constant κ 3% low and 37% (76 cases); Tauc gap 13% low and 23% (31 cases, and 1 with no value). Over amorphous materials of all sorts, they were 1% high and 2% for 50 bond lengths, and 1% high and 13% for 53 coordination numbers. No formation energy or thermal conductivity was compared.", "properties": {"density": {"bar": "met", "least_change_taken_as_resolved": "12%"}, "Young's modulus": {"bar": "missed, with an error in a change of 21% (23% among films), against a bar of 11% and 64% for predicting no change", "least_change_taken_as_resolved": "26%"}, "refractive index": {"bar": "missed, with an error in a change of 4.1% among films, against a bar of 3.5% and 19% for predicting no change", "least_change_taken_as_resolved": "7%"}, "dielectric constant κ": {"bar": "missed, with an error in a change of 37% (45% among films), against a bar of 15% and 90% for predicting no change", "least_change_taken_as_resolved": "57%"}, "Tauc gap": {"bar": "missed, with an error in a change of 23%, against a bar of 9% and 39% for predicting no change", "least_change_taken_as_resolved": "26%"}, "mean bond length": {"bar": "missed, with an error in a change of 2.7% among films, against a bar of 2% and 22% for predicting no change", "least_change_taken_as_resolved": "4%"}, "mean coordination number": {"bar": "missed, with an error in a change of 13% (15% among films), against a bar of 10% and 69% for predicting no change", "least_change_taken_as_resolved": "17%"}}}, "atoms_in_the_cell": {"La": 5, "Nb": 5, "O": 66, "Te": 23}, "density_g_per_cm3": 5.535, "youngs_modulus_gpa": 53.016, "mean_coordination": 4.939, "mean_bond_length_angstrom": 2.142, "formation_energy_ev_per_atom": -1.817, "static_dielectric_constant": 19.629, "refractive_index": 2.143, "tauc_gap_ev": 3.554, "bulk_modulus_gpa": 39.871, "shear_modulus_gpa": 20.736, "electronic_dielectric_constant": 4.352, "hse06_gap_between_levels_at_gamma_ev": 3.779, "failures": [], "structure_from_the_learned_potential": {"cubic_cell_side_angstrom": 11.484, "positions_angstrom": {"La": [[2.988, 5.753, 7.463], [5.193, 7.71, 1.449], [1.309, 1.837, 11.342], [8.619, 6.613, 0.138], [6.16, 2.201, 5.215]], "Nb": [[4.435, 11.122, 10.626], [6.964, 0.75, 8.327], [9.383, 7.774, 8.049], [6.198, 4.616, 2.717], [10.916, 10.064, 10.672]], "O": [[11.142, 5.135, 11.392], [1.371, 5.962, 1.799], [3.535, 1.495, 9.963], [4.867, 3.181, 3.441], [5.2, 4.39, 6.382], [2.851, 11.305, 0.325], [1.518, 0.384, 6.604], [1.198, 9.099, 10.249], [9.063, 4.153, 1.248], [6.233, 0.039, 3.79], [9.044, 10.867, 10.939], [9.588, 7.206, 2.374], [10.715, 10.519, 6.555], [4.718, 9.42, 11.231], [5.17, 6.025, 3.772], [0.725, 7.646, 3.885], [3.855, 0.797, 4.817], [4.107, 10.432, 2.552], [8.492, 1.377, 4.837], [2.019, 0.86, 2.465], [7.404, 8.774, 0.607], [10.302, 9.251, 4.33], [10.819, 3.585, 6.412], [7.459, 5.884, 6.59], [7.294, 4.123, 4.079], [6.625, 11.295, 6.499], [8.691, 4.424, 10.147], [10.151, 6.674, 9.655], [9.699, 5.633, 7.592], [1.802, 10.547, 4.229], [7.003, 6.023, 1.799], [0.16, 11.132, 0.481], [0.098, 2.778, 1.674], [3.529, 2.771, 0.901], [6.272, 3.126, 1.336], [10.081, 9.126, 8.969], [5.826, 2.04, 7.668], [3.433, 6.423, 10.89], [3.353, 10.6, 8.956], [5.528, 0.743, 0.214], [9.215, 10.158, 2.284], [0.204, 11.285, 9.156], [5.796, 8.641, 3.789], [1.242, 2.155, 8.69], [8.14, 8.915, 6.986], [2.27, 3.435, 6.359], [3.734, 7.433, 5.58], [5.352, 6.351, 8.16], [3.54, 3.88, 8.776], [10.032, 3.404, 3.732], [7.744, 7.405, 9.15], [10.496, 2.347, 10.523], [2.104, 4.381, 11.281], [10.659, 7.781, 6.58], [6.038, 11.047, 9.376], [10.39, 8.59, 0.204], [1.095, 5.821, 5.972], [3.073, 7.998, 2.459], [7.91, 1.917, 9.441], [6.041, 6.685, 10.871], [11.164, 0.849, 4.39], [1.101, 5.746, 9.178], [4.405, 5.286, 1.567], [8.013, 3.416, 6.745], [3.145, 7.869, 8.564], [8.773, 0.145, 7.67]], "Te": [[9.068, 4.797, 5.948], [4.888, 1.856, 1.86], [7.911, 10.532, 0.934], [0.841, 4.086, 5.353], [10.707, 4.867, 9.33], [2.031, 9.348, 8.557], [2.223, 10.491, 1.993], [4.064, 4.546, 11.334], [5.542, 7.261, 5.144], [6.471, 4.616, 7.72], [5.871, 7.765, 9.356], [9.709, 1.53, 3.436], [3.148, 2.133, 8.207], [8.449, 10.603, 6.078], [10.642, 8.71, 2.401], [2.242, 6.603, 3.357], [0.215, 9.056, 5.604], [8.743, 2.705, 11.04], [4.803, 10.524, 4.398], [1.443, 6.28, 11.128], [1.85, 0.955, 4.559], [10.751, 4.398, 2.053], [11.414, 0.837, 7.604]]}}, "structure_relaxed_by_dft": {"cubic_cell_side_angstrom": 11.561, "positions_angstrom": {"La": [[3.091, 5.83, 7.565], [5.239, 7.737, 1.454], [1.29, 1.821, 11.522], [8.672, 6.624, 0.158], [6.24, 2.28, 5.271]], "Nb": [[4.425, 11.21, 10.743], [7.0, 0.812, 8.411], [9.383, 7.706, 8.067], [6.235, 4.64, 2.734], [11.011, 10.027, 10.638]], "O": [[11.237, 5.187, 11.468], [1.427, 5.832, 1.839], [3.469, 1.54, 10.083], [4.92, 3.21, 3.501], [5.452, 4.559, 6.417], [2.845, 11.379, 0.395], [1.48, 0.401, 6.631], [1.238, 9.106, 10.234], [9.155, 4.161, 1.274], [6.179, 0.073, 3.891], [9.098, 10.77, 10.804], [9.65, 7.31, 2.347], [10.708, 10.569, 6.548], [4.754, 9.524, 11.359], [5.19, 6.089, 3.733], [0.664, 7.69, 3.772], [3.777, 0.794, 4.847], [4.069, 10.515, 2.648], [8.509, 1.428, 4.841], [1.919, 0.834, 2.497], [7.446, 8.805, 0.543], [10.357, 9.435, 4.2], [10.968, 3.636, 6.389], [7.772, 6.045, 6.86], [7.348, 4.185, 4.091], [6.629, 11.412, 6.61], [8.786, 4.393, 10.258], [10.116, 6.633, 9.722], [10.07, 5.691, 7.597], [1.748, 10.621, 4.28], [7.043, 6.041, 1.788], [0.127, 11.125, 0.365], [0.128, 2.864, 1.725], [3.534, 2.797, 0.981], [6.295, 3.107, 1.391], [10.31, 9.006, 8.853], [5.96, 2.167, 7.714], [3.445, 6.356, 10.892], [3.344, 10.691, 9.063], [5.479, 0.772, 0.278], [9.282, 10.241, 2.102], [0.205, 11.287, 9.118], [5.734, 8.703, 3.858], [1.223, 2.122, 8.731], [8.042, 9.026, 7.216], [2.312, 3.482, 6.443], [3.903, 7.41, 5.721], [5.496, 6.434, 8.235], [3.532, 3.892, 8.815], [10.115, 3.419, 3.755], [7.822, 7.505, 9.311], [10.582, 2.308, 10.667], [2.108, 4.367, 11.348], [10.333, 7.849, 6.331], [5.997, 11.248, 9.474], [10.49, 8.57, 0.114], [1.185, 5.898, 6.071], [3.029, 8.022, 2.312], [7.984, 1.907, 9.578], [6.05, 6.749, 10.937], [11.185, 0.872, 4.458], [1.085, 5.822, 9.301], [4.448, 5.313, 1.514], [8.189, 3.555, 6.815], [3.247, 7.945, 8.65], [8.795, 0.152, 7.755]], "Te": [[9.295, 4.885, 6.023], [4.894, 1.877, 1.919], [7.988, 10.563, 0.753], [0.956, 4.182, 5.394], [10.83, 4.893, 9.457], [2.105, 9.396, 8.58], [2.216, 10.555, 2.049], [4.07, 4.515, 11.405], [5.651, 7.257, 5.136], [6.665, 4.728, 7.809], [5.951, 7.846, 9.443], [9.755, 1.546, 3.482], [3.14, 2.136, 8.311], [8.41, 10.622, 6.232], [10.709, 8.807, 2.337], [2.213, 6.691, 3.315], [0.011, 9.095, 5.611], [8.833, 2.694, 11.153], [4.763, 10.623, 4.484], [1.481, 6.275, 11.24], [1.785, 0.945, 4.6], [10.807, 4.439, 2.124], [11.491, 0.854, 7.664]]}}, "run_times": ["melt and quench on the learned potential PET-MAD-S 1.6 (with VASP's single points, to correct its pressure), 6 runs (99 to 102 atoms): 7,087 to 9,715 s each on 4 vCPUs (AMD EPYC).", "r²SCAN+rVV10 relaxation in VASP, 6 runs (99 to 102 atoms): 930 to 3,116 s each on 16 vCPUs (AMD EPYC).", "r²SCAN response to a field in VASP, 4 runs (99 to 102 atoms): 1,718 to 4,514 s each on 16 vCPUs (AMD EPYC, Intel Xeon).", "r²SCAN+rVV10 force constants in VASP, 4 runs (99 to 102 atoms): 677 to 1,627 s each on 16 vCPUs (AMD EPYC, Intel Xeon).", "r²SCAN+rVV10 elastic constants in VASP, 6 runs (99 to 102 atoms): 1,131 to 2,164 s each on 16 vCPUs (AMD EPYC, Intel Xeon).", "HSE06 levels in VASP, 4 runs (99 to 102 atoms): 267 to 461 s each on 16 vCPUs (AMD EPYC, Intel Xeon).", "r²SCAN optical spectrum in VASP, 4 runs (99 to 102 atoms): 620 to 1,788 s each on 16 vCPUs (AMD EPYC, Intel Xeon)."]}